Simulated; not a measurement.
{"formula": "PuCl3", "space_group": "R-3", "property": "Bader charges", "method": {"name": "r²SCAN+rVV10, with Bader's analysis of the density", "program": "our DFT code", "known_error": "In our tests on over 100 crystals, our DFT code's and VASP's mean charges of an element differed by 0.01 e in the median, and by about 0.3 e at most, in perchlorates, where our DFT code's match a calculation with all the electrons."}, "notes": ["A Bader charge is not an oxidation state: in a salt it's usually smaller, and in an alloy it also counts how the atoms share the space.", "Our own script averages the atoms' charges, and gives any maximum of the density on a bond between two like atoms of a non-metal or metalloid to those atoms.", "The values leave out spin–orbit coupling.", "The remaining notes are on the crystal's structure and ground state.", "A partly filled 5f shell has several states in r²SCAN, and a calculation can end in one that is up to 0.1 eV per atom above the lowest, with another gap and another ranking of the magnetic orders.", "r²SCAN puts the filled 5f levels of plutonium too high and the empty ones too low, so the real gap may be much wider than r²SCAN's, as it was by 1.5 to 2 eV in our tests of three dioxides.", "With spin–orbit coupling a gap in r²SCAN+rVV10 is usually too narrow, so it needn't be nearer the real one than the gap without.", "r²SCAN+rVV10 can choose the wrong magnetic order, or give one to a crystal that really has none."], "caution": "The crystal's structure or ground state is in some doubt; see the notes after the results.", "values": {"mean_charges_e": {"Pu": 2.04, "Cl": -0.68}, "mean_basin_volumes_Å3": {"Pu": 20.5, "Cl": 34.3}}, "structure": {"cell": {"a": 7.135, "c": 17.436}, "sites": [["Pu", "6c", 0, 0, 0.1674], ["Cl", "18f", 0.0009, 0.3553, 0.5833]], "relaxed_in": "r²SCAN+rVV10", "starting_structure": "a calculated one from the Alexandria database"}, "ground_state": {"method": "r²SCAN+rVV10", "program": "our DFT code", "energy_above_hull_meV_per_atom": 104, "magnetic_order": "antiferromagnetic"}, "notes_on_the_results": {"notes": ["The basins leave out 4% of the cell, where the density is under 0.001 electrons per bohr³.", "The remaining notes are on the crystal's structure and ground state.", "The crystal lies 104 meV per atom above another structure of this formula, a measured one (COD 1536863) in space group P6_3/m.", "The ground state's moments on plutonium are the spins alone, without the orbital moments that spin–orbit coupling brings. The real moments on plutonium, and their order, may be quite different, or they may vanish.", "In its magnetic order, a distortion strains the crystal by up to 0.7% and shifts atoms by up to 0.08 Å, which is averaged out in the structure that is given."]}, "run_times": {"this_property": ["Our DFT code, r²SCAN+rVV10 single point with Bader charges (16 atoms, 108 k-points, spin-polarised): 1.9 min on 16 vCPUs (Intel Xeon)."]}}